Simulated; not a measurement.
{"formula": "KGeH", "space_group": "P2_1/m", "property": "relaxed structure and formation energy", "method": {"name": "r²SCAN+rVV10", "program": "dft", "known_error": "On layered crystals in our tests, it missed measured formation enthalpies by 0.08 eV per atom and volumes by 1.9% on average. Its competing phases and elements may have used any of our builds. Put on one zero, their energies agreed within 0.13 meV per atom in nine of ten, but about one magnetic run in fifty ended in another state."}, "notes": ["A learned potential took the relaxation's first steps, and DFT finished it. No distortion of lower symmetry was looked for, except any that an order of spins or orbitals brings, so the crystal may be unstable against one.", "The hull is built from a list of measured and predicted phases of these elements, in the same method. Most of those were relaxed by a learned potential and then loosely by DFT, which in a few left the potential's cell as it was.", "The formation energy leaves out zero-point energy, which matters with so much hydrogen.", "The formation energy is relative to bcc K, diamond Ge and H₂ molecules.", "Our list of phases has no other structure of this formula, so none was compared."], "caution": "Some of these results are doubtful; see the notes after them.", "values": {"formation_energy_eV_per_atom": -0.246, "energy_above_hull_meV_per_atom": 0, "cohesive_energy_eV_per_atom": 2.69, "band_gap_eV": 0.83, "gap_is_direct": false, "least_direct_gap_eV": 0.85, "density_g_per_cm3": 2.81, "volume_Å3_per_atom": 22.17, "magnetic_order": "none", "dimensions_of_bonding": 2, "is_polar": false, "nearest_neighbours_Å": {"Ge–H": 1.6, "K–H": 2.58}, "neighbours": {"K": "3 H (2 at 2.58 and 1 at 2.67 Å) and 6 Ge at 3.43 to 3.65 Å", "Ge": "1 H at 1.60 Å, 2 Ge at 2.61 Å (Ge–Ge–Ge 104°) and 6 K at 3.43 to 3.65 Å", "H": "1 Ge at 1.60 Å and 3 K (2 at 2.58 and 1 at 2.67 Å) [HGeK₃ tetrahedron]"}, "lowest_mixture_of_other_formulas": [{"formula": "KGeH3", "space_group": "Pnma", "share_of_atoms": 0.556, "formation_energy_eV_per_atom": -0.193, "structure_is_by_analogy": true}, {"formula": "KGe", "space_group": "P-43n", "share_of_atoms": 0.444, "formation_energy_eV_per_atom": -0.289, "structure_is_from": "the Materials Project"}], "energy_above_that_mixture_meV_per_atom": -10}, "structure": {"cell": {"a": 5.104, "b": 4.115, "c": 6.782, "beta": 110.92}, "sites": [["K", "2e", 0.1683, 0.25, 0.2984], ["Ge", "2e", 0.4209, 0.25, 0.8744], ["H", "2e", 0.1157, 0.25, 0.8923]], "relaxed_in": "r²SCAN+rVV10", "before_relaxation": {"source": "a guess, made by putting other elements into another crystal's structure, and relaxing or resizing it with learned potentials", "space_group": "P2_1/m", "cell": {"a": 5.181, "b": 4.128, "c": 6.822, "beta": 110.91}, "sites": [["K", "2e", 0.1667, 0.25, 0.2925], ["Ge", "2e", 0.4227, 0.25, 0.8743], ["H", "2e", 0.1234, 0.25, 0.8938]]}}, "notes_on_the_results": {"notes": ["The strongest bonds, judged by their lengths, form layers, and the shortest contact between those is K–Ge at 3.65 Å.", "The relaxed crystal is itself among the listed phases, one built by analogy with a form of RbGeH.", "No moments survive from a start with parallel spins.", "The band gap is indirect, from a point near k = (0.29, 0, 0.32) to a point near k = (0.16, 0, 0.38). At their nearest, the two edges' k-points lie 0.16 Å⁻¹ apart. The least direct gap lies at a point near k = (0.2, 0, 0.36). Here k is in the reciprocal axes of the conventional cell.", "At its size, the gap in r²SCAN+rVV10 is typically 20 to 40% too narrow, by our tests, and can be under half the real one."]}, "run_times": {"relaxation_and_ground_state": ["The learned potential PET-MAD, first guess at the structure, which DFT may not use (6 atoms): 12 s on 4 vCPUs (AMD EPYC).", "r²SCAN+rVV10 single point, 2 runs (6 atoms): 7 s (288 k-points) and 9 s (72 k-points, spin-polarised) on 4 vCPUs (AMD EPYC).", "r²SCAN+rVV10 relaxation (6 atoms, 144 k-points, 7 steps): 9 s on 16 vCPUs (AMD EPYC).", "r²SCAN+rVV10 single point with band energies (6 atoms, 160 k-points, bands at 273 k-points): 6 s on 16 vCPUs (AMD EPYC).", "r²SCAN+rVV10 single point with band energies, 3 runs (6 atoms, 160 k-points): from 5 s (bands at 10 k-points) to 8 s (bands at 45 k-points) on 4 vCPUs (AMD EPYC), summing to 19 s.", "Together these used 7.1 vCPU-minutes."]}}